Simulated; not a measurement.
{"formula": "Ge3SeS2", "space_group": "P2_1/m", "property": "quasiparticle band gap", "method": {"name": "G₀W₀ from r²SCAN, without phonons or spin–orbit coupling, but for the values that name the coupling", "program": "dft", "known_error": "In our tests on 44 semiconductors without heavy atoms, none an oxide, G₀W₀ from r²SCAN missed the measured band gap by 0.15 eV on average, and was more often too wide."}, "notes": ["For the gap with spin–orbit coupling, each band edge is moved as the coupling moves it in r²SCAN.", "The DFT code gives the quasiparticle levels, and our own scripts extrapolate them in plane waves and k-points and interpolate them onto a denser mesh of k-points.", "Coordinates of k are in the reciprocal axes of the conventional cell."], "values": {"band_gap_eV": 1.01, "gap_type": "indirect", "valence_top_at": "zone-boundary point k = (0, 0, 0.5)", "conduction_bottom_at": "near k = (0.35, 0, 0.38)", "least_direct_gap_eV": 1.39, "least_direct_gap_at": "near k = (0.32, 0, 0.31)", "numerical_error_eV": 0.06, "quasiparticle_weight_at_valence_top": 0.76, "quasiparticle_weight_at_conduction_bottom": 0.78, "gap_between_the_same_states_in_r²SCAN_eV": 0.61, "gap_between_the_same_states_with_bare_exchange_eV": 5.0, "band_gap_with_spin_orbit_eV": 1.0, "least_direct_gap_with_spin_orbit_eV": 1.38}, "structure": {"cell": {"a": 5.785, "b": 3.664, "c": 12.435, "beta": 98.87}, "sites": [["Ge", "2e", 0.1215, 0.25, 0.1519], ["Ge", "2e", 0.255, 0.25, 0.4931], ["Ge", "2e", 0.3393, 0.25, 0.8312], ["Se", "2e", 0.5227, 0.25, 0.2841], ["S", "2e", 0.7333, 0.25, 0.9491], ["S", "2e", 0.9478, 0.25, 0.6117]], "relaxed_in": "r²SCAN+rVV10", "starting_structure": "a calculated one from the Alexandria database"}, "ground_state": {"method": "r²SCAN+rVV10", "program": "dft", "energy_above_hull_meV_per_atom": 64, "band_gap_eV": 0.6, "magnetic_order": "none"}, "notes_on_the_results": {"notes": ["G₀W₀ starts from r²SCAN without rVV10, whose gap on this structure is 0.61 eV.", "On 30 k-points, with the screening and the empty bands cut off at 100 eV, G₀W₀'s gap is an unconverged 0.89 eV. Extrapolating the mesh, from 8 and 30 points, changes that by +0.01 eV. Extrapolating the basis, by runs with harder PAW files and cutoffs of up to 260 eV on a coarser mesh, and by a remainder that is fitted to higher cutoffs in small cells, changes it by +0.11 eV. An edge lies between the mesh's points, where the correction is interpolated. The numerical error is about ±0.06 eV, mostly from the basis.", "Spin–orbit coupling changes r²SCAN's gap by under 0.02 eV."]}, "run_times": {"this_property": ["G₀W₀@r²SCAN quasiparticle energies with their ground state, 4 runs (12 atoms): from 17 s (4 k-points, 661 bands, 100 eV screening cutoff) to 84 s (4 k-points, 1,324 bands, 165 eV screening cutoff) on 4 vCPUs (Intel Xeon), summing to 2.7 min.", "G₀W₀@r²SCAN quasiparticle energies with their ground state, 2 runs (12 atoms): 28 s (30 k-points, 661 bands, 100 eV screening cutoff) and 86 s (4 k-points, 2,550 bands, 260 eV screening cutoff) on 16 vCPUs (Intel Xeon).", "r²SCAN+rVV10 single point with band energies (12 atoms, 100 k-points, bands at 12 k-points): 7 s on 16 vCPUs (AMD EPYC).", "r²SCAN+rVV10 single point with band energies (12 atoms, 100 k-points, bands at 3 k-points): 17 s on 4 vCPUs (Intel Xeon).", "r²SCAN single point, 2 runs (12 atoms): 9 s (40 k-points) and 20 s (144 k-points) on 4 vCPUs (AMD EPYC).", "r²SCAN single point with band energies (12 atoms, 100 k-points, bands at 148 k-points): 15 s on 16 vCPUs (AMD EPYC).", "r²SCAN single point with band energies, 2 runs (12 atoms, 100 k-points): 17 s (bands at 22 k-points) and 17 s (bands at 30 k-points) on 4 vCPUs (AMD EPYC).", "r²SCAN+SOC single point with band energies (12 atoms, 60 k-points, with a search for the band edges over many further k-points): 27 s on 16 vCPUs (Intel Xeon).", "r²SCAN single point with band energies (12 atoms, 100 k-points, bands at 3 k-points): 16 s on 4 vCPUs (Intel Xeon).", "Together these used 61 vCPU-minutes."]}}